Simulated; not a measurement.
{"formula": "La2PtSi2", "space_group": "C2/m", "property": "orbital make-up of the electronic states", "method": {"name": "r²SCAN, with Löwdin's projections of the states", "program": "our DFT code", "known_error": "In our tests on 61 crystals, our DFT code and VASP agreed within 0.05 eV on a centre and 1 point on a share nine times in ten, but another choice of orbitals often changes a share by 10 to 60% of itself, and typically moves a centre by 0.1 eV, or by 0.3 for an early metal's d and 0.7 for a metal's p."}, "notes": ["Our DFT code projects the states on free atoms' orbitals, made orthogonal by Löwdin's method, and our own script averages over energy, so counts and shares are approximate.", "A shell's centre is the mean energy of the middle 80% of its filled states, over all its element's atoms, and its marks are the means around their 10% and 90% points. Its count includes its share of the bonds, so a formally empty shell has one too.", "Energies are from the Fermi level, and states are counted down to −12 eV, or −17 for La 5d and Si 3p. A shell may have gaps between its marks, so its centre is a mean and needn't be a level. Weight in a distant band can pull a mark far out, and the centre too.", "Densities of states are of both spins, and are converged to about 5%, except beside narrow peaks and in dips. Those at the Fermi level are averaged over about 0.1 eV, so beside a steep edge they take in its tail.", "The rest of the states lies in shells that aren't named, such as most elements' outer s, or in no orbital, as between the atoms. Most metals' empty p shells aren't projected on, so their neighbours' counts and shares take in part of that weight.", "The d shell of La is wide enough to take in part of the neighbours' states, so its weight in the filled states and at the Fermi level can be too high.", "The f shell of La is empty in the free atom, so its count is mixed in from other states, and its weight in the filled states and at the Fermi level depends much on the projection.", "These states are calculated without spin–orbit coupling, which would split Pt 5d."], "caution": "The crystal's structure or ground state is in some doubt; see the notes after the results.", "values": {"filled_shells": {"La 5d": {"electrons_per_atom": 2.2, "centre_eV": -2.27, "lower_mark_eV": -6.9, "upper_mark_eV": -0.3}, "La 4f": {"electrons_per_atom": 0.2, "centre_eV": -1.8, "lower_mark_eV": -5.2, "upper_mark_eV": -0.2}, "Pt 5d": {"electrons_per_atom": 8.8, "centre_eV": -3.99, "lower_mark_eV": -5.6, "upper_mark_eV": -2.1}, "Si 3p": {"electrons_per_atom": 2.8, "centre_eV": -2.72, "lower_mark_eV": -5.8, "upper_mark_eV": -0.7}}, "states_at_the_fermi_level_per_eV_per_atom": 0.59, "mean_states_per_eV_per_atom_in_ranges_from_the_fermi_level": {"−1.5 to 0 eV": 0.62, "−0.3 to 0 eV": 0.45, "0 to 0.3 eV": 0.64, "0 to 1.5 eV": 0.61}, "shares_at_the_fermi_level_percent": {"La 5d": 58, "Si 3p": 19, "Pt 5d": 8, "La 4f": 6, "the rest": 9}, "states_at_the_fermi_level_per_eV_per_atom_of_its_element": {"La 5d": 0.85, "La 4f": 0.086, "Pt 5d": 0.24, "Si 3p": 0.28}}, "structure": {"cell": {"a": 11.386, "b": 4.357, "c": 10.579, "beta": 117.52}, "sites": [["La", "4i", 0.0041, 0, 0.337], ["La", "4i", 0.1923, 0, 0.1053], ["Pt", "4i", 0.2824, 0, 0.6634], ["Si", "4i", 0.3164, 0, 0.4403], ["Si", "4i", 0.4973, 0, 0.1153]], "relaxed_in": "r²SCAN", "starting_structure": "a calculated one from the Alexandria database"}, "ground_state": {"method": "r²SCAN", "program": "our DFT code", "energy_above_hull_meV_per_atom": 70, "magnetic_order": "ferromagnetic", "kind_of_order_is_decided_in_this_method": false}, "notes_on_the_results": {"notes": ["Within 1.5 eV of the Fermi level the density of states, per eV and atom and averaged over about 0.1 eV, is highest (0.82) at +1.15 eV. Within 1.5 eV of the Fermi level it is lowest (0.39) at −0.20 eV.", "The remaining notes are on the crystal's structure and ground state.", "Another structure of this formula, one from Alexandria in space group C2/m too but with its atoms arranged differently, lies 54 meV per atom below the crystal.", "The magnetic order is undecided, since the lowest states are too close to rank with confidence. DFT often gives a metal weak moments that the real one lacks, so this one's may not be real."]}, "run_times": {"this_property": ["Our DFT code, r²SCAN single point with density of states (10 atoms, 9×9×9 k-mesh, 17×17×17 k-mesh for the density of states, spin-polarised): 3.9 min on 16 vCPUs (AMD EPYC)."]}}